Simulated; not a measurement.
{"formula": "Ca5Sn2P6", "space_group": "Pbam", "property": "relaxed structure and formation energy", "method": {"name": "r²SCAN", "program": "dft", "known_error": "On compounds other than oxides and halides in our tests, it missed measured formation enthalpies by 0.06 eV per atom and volumes by 1.6% on average. Its competing phases and elements may have used any of our builds. Put on one zero, their energies agreed within 0.13 meV per atom in nine of ten, but about one magnetic run in fifty ended in another state."}, "notes": ["A learned potential took the relaxation's first steps, and DFT finished it. No distortion of lower symmetry was looked for, except any that an order of spins or orbitals brings, so the crystal may be unstable against one.", "The values with spin–orbit coupling rest on a further run, with no atom moved. All the others leave it out.", "The hull is built from a list of measured and predicted phases of these elements, in the same method. Most of those were relaxed by a learned potential and then loosely by DFT, which in a few left the potential's cell as it was.", "A label such as Ca1 counts that element's sites, in the structure's order.", "The formation energy is relative to fcc Ca, grey Sn and black P (measured enthalpies usually start from red P or else from white P, which lies higher)."], "caution": "Some of these results are doubtful; see the notes after them.", "values": {"formation_energy_eV_per_atom": -1.005, "energy_above_hull_meV_per_atom": 14, "cohesive_energy_eV_per_atom": 3.87, "band_gap_eV": 0.62, "gap_is_direct": false, "least_direct_gap_eV": 0.66, "density_g_per_cm3": 3.34, "volume_Å3_per_atom": 23.88, "magnetic_order": "none", "formation_energy_with_spin_orbit_eV_per_atom": -1.004, "band_gap_with_spin_orbit_eV": 0.62, "least_direct_gap_with_spin_orbit_eV": 0.66, "dimensions_of_bonding": 3, "is_polar": false, "nearest_neighbours_Å": {"Sn–P": 2.48, "Ca–P": 2.9}, "neighbours": {"Ca1 and Ca2": "6 P at 2.90 to 3.07 Å [CaP₆ octahedron, angles 84 to 95°]", "Ca3": "7 P at 2.98 to 3.19 Å", "Sn": "4 P (1 at 2.48, 1 at 2.54 and 2 at 2.56 Å) [SnP₄ tetrahedron, angles 100 to 114°]", "P1": "2 Sn at 2.56 Å (104° apart) and 4 Ca at 2.98 to 3.07 Å", "P2 and P3": "1 Sn at 2.48 to 2.54 Å and 6 Ca at 2.90 to 3.19 Å"}, "shortest_distances_of_other_pairs_Å": {"Ca–Sn": 3.45, "Ca–Ca": 3.52}, "lowest_mixture_of_other_formulas": [{"formula": "CaP", "space_group": "P-62m", "share_of_atoms": 0.513, "formation_energy_eV_per_atom": -1.283, "structure_is_from": "the Materials Project"}, {"formula": "Ca5P8", "space_group": "C2/m", "share_of_atoms": 0.333, "formation_energy_eV_per_atom": -1.081, "structure_is_from": "the Materials Project"}, {"formula": "Sn", "share_of_atoms": 0.154}], "energy_above_that_mixture_meV_per_atom": 14}, "structure": {"cell": {"a": 11.155, "b": 13.83, "c": 4.024}, "sites": [["Ca", "2a", 0, 0, 0], ["Ca", "4g", 0.0724, 0.2478, 0], ["Ca", "4g", 0.1585, 0.51, 0], ["Sn", "4h", 0.1779, 0.7235, 0.5], ["P", "4g", 0.1815, 0.8373, 0], ["P", "4h", 0.0022, 0.6138, 0.5], ["P", "4h", 0.1543, 0.0989, 0.5]], "relaxed_in": "r²SCAN", "before_relaxation": {"source": "a calculated one from the Alexandria database", "space_group": "Pbam", "cell": {"a": 11.204, "b": 13.833, "c": 4.042}, "sites": [["Ca", "2a", 0, 0, 0], ["Ca", "4g", 0.0704, 0.2503, 0], ["Ca", "4g", 0.1613, 0.5118, 0], ["Sn", "4h", 0.179, 0.7251, 0.5], ["P", "4g", 0.1829, 0.8398, 0], ["P", "4h", 0.0059, 0.6092, 0.5], ["P", "4h", 0.1507, 0.1012, 0.5]]}}, "notes_on_the_results": {"notes": ["With a gap as narrow as this crystal's, r²SCAN can put the wrong valley lowest, as it does in Ge.", "Through its 6 P, Ca1 shares faces with 4 Ca, edges with 2 Ca, and corners with 10 Ca (Ca–P–Ca 126 to 156°) and 8 Sn. Through its 6 P, Ca2 shares faces with 2 Ca, edges with 4 Ca and 4 Sn, and corners with 12 Ca (Ca–P–Ca 126 to 160°). Through its 7 P, Ca3 shares faces with 5 Ca, edges with 4 Ca and 2 Sn, and corners with 9 Ca and 4 Sn. Through its 4 P, Sn shares edges with 6 Ca, and corners with 8 Ca and 2 Sn (Sn–P–Sn 104°).", "Another structure of this formula, one built by analogy with a form of Ca₅Sn₂As₆, in space group Pbam too but with its atoms arranged differently, lies 11 meV per atom below the crystal. That structure has a formation energy of −1.016 eV per atom and 23.9 Å³ per atom, and is listed with 26 atoms in its primitive cell. On its own mesh of k-points, that structure's gap is 0.8 eV in r²SCAN (a full calculation, which looks between those k-points, may find it up to 1 eV narrower, or closed).", "No moments survive from a start with parallel spins.", "The band gap is indirect, from the zone-boundary point k = (0.5, 0.5, 0) to Γ. The least direct gap lies at Γ. Here k is in the reciprocal axes of the conventional cell.", "At its size, the gap in r²SCAN is typically 20 to 40% too narrow, by our tests, and can be under half the real one."]}, "run_times": {"relaxation_and_ground_state": ["The learned potential PET-MAD, first guess at the structure, which DFT may not use (26 atoms): 17 s on 4 vCPUs (AMD EPYC).", "r²SCAN single point, 2 runs (26 atoms, 20 k-points): 25 s (spin-polarised) and 44 s on 4 vCPUs (Intel Xeon).", "r²SCAN single point (26 atoms, 72 k-points): 22 s on 16 vCPUs (Intel Xeon).", "r²SCAN relaxation (26 atoms, 40 k-points, 7 steps): 28 s on 16 vCPUs (Intel Xeon).", "r²SCAN single point with band energies, 2 runs (26 atoms, 40 k-points): 32 s (bands at 75 k-points) and 43 s (bands at 25 k-points) on 16 vCPUs (Intel Xeon).", "r²SCAN+SOC single point with band energies (26 atoms, 20 k-points, bands at 11 k-points): 34 s on 16 vCPUs (Intel Xeon).", "Together these used 48 vCPU-minutes."]}}